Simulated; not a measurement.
{"formula": "La2TiPt3Ge4", "space_group": "P-4m2", "property": "band gap", "method": {"name": "HSE06, without phonons or spin–orbit coupling", "program": "dft", "known_error": "In our tests HSE06 closed several narrow gaps, of up to 0.3 eV, and an optical one of 0.75 eV. A zero can also be false where the real crystal has a lower symmetry."}, "values": {"band_gap_eV": 0.0, "band_gap_with_spin_orbit_eV": null}, "structure": {"cell": {"a": 4.301, "c": 10.653}, "sites": [["La", "2g", 0, 0.5, 0.2596], ["Ti", "1a", 0, 0, 0], ["Pt", "1b", 0.5, 0.5, 0], ["Pt", "2g", 0, 0.5, 0.622], ["Ge", "1c", 0.5, 0.5, 0.5], ["Ge", "1d", 0, 0, 0.5], ["Ge", "2g", 0, 0.5, 0.8615]], "relaxed_in": "r²SCAN", "starting_structure": "a calculated one from the Alexandria database"}, "ground_state": {"method": "r²SCAN", "program": "dft", "energy_above_hull_meV_per_atom": 46, "band_gap_eV": 0.0, "band_gap_with_spin_orbit_eV": 0.0, "magnetic_order": "none"}, "notes_on_the_results": {"notes": ["HSE06 with spin–orbit coupling wasn't run, since so plain a metal would have no gap with it either."]}, "run_times": {"this_property": ["HSE06 single point with band energies (10 atoms, 147 k-points, bands at 9 k-points): 53 s on 16 vCPUs (AMD EPYC)."]}}